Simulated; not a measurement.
{"formula": "Fe13Pt3", "space_group": "Amm2", "property": "plasma frequency and Fermi velocity", "method": {"name": "r²SCAN", "program": "The DFT code and BoltzTraP2 26.3.1", "known_error": "In our tests on 28 metals, its plasma frequencies missed the measured ones by 13% in the median and were mostly too high, most of all in the magnets Fe and FeSn, at 1.7 and 2.6 times the measured."}, "notes": ["BoltzTraP2 interpolated the bands from 1136 irreducible k-points. The sums over the Fermi surface are at 300 K, without spin–orbit coupling. The plasma frequency is Drude's, unscreened. All electrons are taken to have one mean free path λ, which isn't calculated. Correlations that make electrons heavier are left out.", "These are the figures of the magnetic order that is given, and can change much with that order.", "The remaining notes are on the crystal's structure and ground state.", "r²SCAN puts the magnetic metals Cr, Fe and Co too low in energy beside many of their compounds, so one that has been made can seem unstable, most of all where that element is among its competing phases.", "r²SCAN can give a metal moments that are too large, or that the real one lacks, and can choose the wrong order."], "values": {"plasma_frequency_eV": 5.22, "rms_fermi_velocity_1e5_m_per_s": 5.04, "resistivity_times_mean_free_path_1e-16_ohm_m2": 13.5, "lowest_plasma_frequency_eV": 4.98, "highest_plasma_frequency_eV": 5.39, "resistivity_times_mean_free_path_along_best_axis_1e-16_ohm_m2": 13.3, "resistivity_times_mean_free_path_along_worst_axis_1e-16_ohm_m2": 14.0, "spin_polarisation_of_current_percent": 85}, "structure": {"cell": {"a": 5.805, "b": 8.323, "c": 8.376}, "sites": [["Fe", "2a", 0, 0, -0.0015], ["Fe", "2a", 0, 0, 0.4836], ["Fe", "2b", 0.5, 0, 0], ["Fe", "4c", 0.2446, 0, 0.2344], ["Fe", "4d", 0, 0.2391, 0.2406], ["Fe", "4e", 0.5, 0.2449, 0.2391], ["Fe", "8f", 0.2458, 0.2471, 0.9918], ["Pt", "2b", 0.5, 0, 0.4745], ["Pt", "4c", 0.2446, 0, 0.7477]], "relaxed_in": "r²SCAN", "starting_structure": "a calculated one from the Alexandria database"}, "ground_state": {"method": "r²SCAN", "program": "dft", "energy_above_hull_meV_per_atom": 33, "magnetic_order": "ferromagnetic"}, "notes_on_the_results": {"notes": ["The plasma frequency is 5.39 eV along c, 5.29 along b and 4.98 along a, with a root mean square of 5.22.", "The resistivity times λ is 13.3 × 10⁻¹⁶ Ω m² along b, 13.3 along c and 14.0 along a, with a harmonic mean of 13.5.", "The mean plasma frequency is 5.03 eV for the majority spin and 1.41 eV for the minority spin, which add in squares. In these sums the two spins have 0.13 and 0.39 states per eV and atom, with root-mean-square velocities of 9.60 and 1.58 × 10⁵ m/s. With one relaxation time, the current's spin polarisation is 85%, in favour of the majority spin."]}, "run_times": {"this_property": ["r²SCAN single point with band energies, 15 runs (16 atoms, 432 k-points, spin-polarised): from 73 s (bands at 75 k-points) to 3.4 min (bands at 216 k-points) on 16 vCPUs (AMD EPYC), summing to 28 min.", "BoltzTraP2, band interpolation and Boltzmann transport, 4 runs (16 atoms, 24 bands): from 27 s (75 irreducible k-points) to 34 s (1,136 irreducible k-points) on 4 vCPUs (Intel Xeon), summing to 2.0 min.", "Together these used 7.5 vCPU-hours."]}}